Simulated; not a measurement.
{"formula": "ScIn2", "space_group": "Pnma", "property": "plasma frequency and Fermi velocity", "method": {"name": "r²SCAN", "program": "The DFT code and BoltzTraP2 26.3.1", "known_error": "In our tests on 28 metals, its plasma frequencies missed the measured ones by 13% in the median and were mostly too high, most of all in the magnets Fe and FeSn, at 1.7 and 2.6 times the measured."}, "notes": ["BoltzTraP2 interpolated the bands from 880 irreducible k-points. The sums over the Fermi surface are at 300 K, without spin–orbit coupling. The plasma frequency is Drude's, unscreened. All electrons are taken to have one mean free path λ, which isn't calculated. Correlations that make electrons heavier are left out."], "values": {"plasma_frequency_eV": 3.46, "rms_fermi_velocity_1e5_m_per_s": 3.9, "resistivity_times_mean_free_path_1e-16_ohm_m2": 17.6, "lowest_plasma_frequency_eV": 2.86, "highest_plasma_frequency_eV": 3.77, "resistivity_times_mean_free_path_along_best_axis_1e-16_ohm_m2": 14.8, "resistivity_times_mean_free_path_along_worst_axis_1e-16_ohm_m2": 24.6}, "structure": {"cell": {"a": 6.218, "b": 4.392, "c": 10.079}, "sites": [["Sc", "4c", 0.1298, 0.25, 0.1024], ["In", "4c", 0.1298, 0.25, 0.4283], ["In", "4c", 0.1343, 0.25, 0.7729]], "relaxed_in": "r²SCAN", "starting_structure": "a calculated one from the Alexandria database"}, "ground_state": {"method": "r²SCAN", "program": "dft", "energy_above_hull_meV_per_atom": 53, "magnetic_order": "none"}, "notes_on_the_results": {"notes": ["The plasma frequency is 3.77 eV along a, 3.68 along b and 2.86 along c, with a root mean square of 3.46. On their own k-mesh, these sums have 0.69 states per eV and atom at the Fermi level.", "The resistivity times λ is 14.8 × 10⁻¹⁶ Ω m² along b, 16.2 along a and 24.6 along c, with a harmonic mean of 17.6.", "The remaining notes are on the crystal's structure and ground state.", "The crystal lies 53 meV per atom above another structure of this formula, one from the Materials Project in space group Cmmm."]}, "run_times": {"this_property": ["r²SCAN single point with band energies, 7 runs (12 atoms, 168 k-points): from 13 s (bands at 64 k-points) to 53 s (bands at 880 k-points) on 16 vCPUs (Intel Xeon), summing to 3.4 min.", "BoltzTraP2, band interpolation and Boltzmann transport, 4 runs (12 atoms): from 3 s (8 bands, 64 irreducible k-points) to 9 s (10 bands, 880 irreducible k-points) on 4 vCPUs (AMD EPYC), summing to 21 s.", "Together these used 55 vCPU-minutes."]}}